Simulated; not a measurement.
{"formula": "Ra6ThO8", "space_group": "Fm-3m", "property": "refractive index and optical absorption", "method": {"name": "r²SCAN by independent particles, moved to HSE06's gap, without excitons, local fields, phonons or spin–orbit coupling", "program": "dft", "known_error": "In our tests on 54 crystals with direct gaps over 1.2 eV, it missed the refractive index measured below the gap by 3% on average, while Abbe numbers were about a quarter too high, and absorption near the edge was often only half the measured."}, "notes": ["The onsets share the error of HSE06's gap. In our tests on 150 semiconductors to which it gave 1 to 4 eV, HSE06 missed the measured gap by 0.3 eV on average, and was up to about 1 eV too narrow in ionic ones.", "The remaining notes are on the crystal's structure and ground state.", "Nearly all the compounds of Ra from which the hull is built are copies of like elements' compounds, so a missing competing phase is likelier than usual.", "The gap in r²SCAN is typically 20 to 30% too narrow, by our tests.", "With spin–orbit coupling a gap in r²SCAN is usually too narrow, so it needn't be nearer the real one than the gap without."], "caution": "Some of these results are doubtful; see the notes after them.", "structure": {"cell": {"a": 11.296}, "sites": [["Ra", "24d", 0, 0.25, 0.25], ["Th", "4a", 0, 0, 0], ["O", "8c", 0.25, 0.25, 0.25], ["O", "24e", 0.2079, 0, 0]], "relaxed_in": "r²SCAN", "starting_structure": "a guess, made by putting other elements into another crystal's structure, with its cell estimated from like compounds, by learned potentials and a fit to DFT's volumes"}, "values": {"refractive_index_at_long_wavelengths": 1.88, "electronic_permittivity": 3.55, "refractive_index_at_589_nm": 1.92, "abbe_number": 31, "onset_of_direct_absorption_at_1_per_μm_eV": 4.13, "onset_above_band_gap_eV": 0.56, "onset_of_direct_absorption_at_10_per_μm_eV": 4.58, "direct_absorption_at_589_nm_per_μm": 0, "efficiency_of_an_ideal_solar_cell_0.5_μm_thick_by_direct_absorption_percent": 0.3}, "ground_state": {"method": "r²SCAN", "program": "dft", "energy_above_hull_meV_per_atom": 25, "magnetic_order": "none"}, "notes_on_the_results": {"notes": ["Every transition is moved up by 0.85 eV, which makes the least direct gap 3.57 eV, as in HSE06. That is also its band gap.", "The transition across r²SCAN's least direct gap, at Γ, is weak: its Kane energy 2|p|²/m is 0.23 eV, as a mean over polarisations. That is summed over the 3 transitions within about 0.03 eV of the lowest. The first transition at that point whose mean Kane energy is 1 eV or more lies 0.77 eV higher.", "Direct absorption that is under 1 per μm, but can still matter in a thick piece, begins at the least direct gap of 3.57 eV.", "Up to 11 eV, the mean ε₂, smoothed by 0.1 eV, has peaks of 1.3 at 5.0 eV, 4.2 at 8.6 eV and 4.1 at 9.9 eV.", "Spin–orbit coupling, which is left out, narrows the least direct gap by 0.18 eV, and may move the onsets by as much."]}, "run_times": {"this_property": ["HSE06 single point with band energies (15 atoms, 3×3×3 k-mesh, bands at 3 k-points): 27 s on 32 vCPUs (Intel Xeon).", "r²SCAN single point with independent-particle optics, 2 runs (15 atoms, 4×4×4 k-mesh): 39 s (1 k-point for the optics, 72 empty bands) and 6.4 min (109 empty bands, k·p interpolation between the k-points) on 4 vCPUs (Intel Xeon).", "Together these used 43 vCPU-minutes."]}}